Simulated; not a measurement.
{"material": "Li(110) on LaScO₃(010) (orthorhombic perovskite structure)", "family": "metal films on oxides and halides", "design": {"metal": "Li(110)", "substrate": "LaScO3(010)"}, "interface": "Li(110) on LaScO₃(010) (orthorhombic perovskite structure)", "metal_structure": "bcc", "model": "A clean film on a clean face, at 0 K. It is strained to a common cell with at least six of its atoms to a layer, and never to a smaller one or a multiple of that, even where the two lattices match, so it usually meets the face at many different sites. The work of adhesion is the work to part them, or twice the metal's surface energy if that is less. The contact angle follows from it by the Young–Dupré equation.", "method": "r²SCAN+rVV10 with PAW, in the DFT code. The learned potential PET-MAD searched for the face's reconstruction and the film's placing, and DFT relaxed the lowest that it found, with the ceramic's lower half held and the film's outer layers rigid. There is no dipole correction. The film was laid on two reconstructions. The first is from a search of the face's smallest cell, and the second is the lowest that fits this cell from further searches, of larger cells too. The work is counted from the more stable interface, which is the first, to the lower of the two bare slabs and of the two free films. The structures, the distances and the work before the sides relax are that interface's. The ceramic's surface energy is that of the lowest reconstruction that PET-MAD found in short searches of the face's smallest cell and of larger ones, by r²SCAN+rVV10, with its own PAW datasets and a smooth cutoff centred on 540 eV. It was relaxed on the slab's top, and the underside's share was taken off, so that the value is for a slab with it on both faces. A longer search might lower it. Each material's crystal, the ceramic's surface energy and the metal's were calculated once beforehand, and aren't among this design's timed runs. The crystals are from the DFT code, and a surface energy whose method isn't given above is from the DFT code.", "check_against_measurements": {"summary": "The work of adhesion was compared with published wetting, mostly read at second hand (Harding 1970, Ogino 1973, Li 1992, Gladkikh 2015, and others). Nearly all is of liquid drops, whose works were divided by 0.78, the median ratio of the liquids' measured tensions to the calculated surface energies. On 46 pairs, changes were 0.73 J/m² off, against 0.84 for predicting none, but changes of substrate alone were no better than predicting none, and Fe, Co and Ni on silica came out about 1 J/m² too low. So the least change is supported only for a change of metal. A single contact angle, fitted to all pairs, does better, at 0.60. Pairs that reacted in the laboratory were left out, though some are allowed here, such as Ti on MgO. The angle was not scored, and the height and the barrier are unchecked. Three pairs that were found later, on Y₂O₃ and BaTiO₃, were missed by 0.4 to 0.6 J/m², and leave those figures nearly as they are. Only 16 of the listed crystals were compared, so the rest are unchecked, as are films of Sb, Bi and compounds.", "properties": {"work of adhesion": {"bar": "missed, with an error in a change of 0.73 J/m² where at most 0.45 was allowed, and 73% of signs right where 80% were needed", "least_change_taken_as_resolved": "0.8 J/m²"}}, "failed": {"a work of adhesion's change between two substrates": "an error in a change of 0.68 J/m², against a bar of 0.45 and 0.60 for predicting no change"}}, "warnings": ["This face is polar, so half of its outermost plane was moved to the slab's other side. A real one may be compensated otherwise."], "caution": "Some of these results are doubtful; see the notes after them.", "work_of_adhesion_J_per_m2": 1.1, "work_to_part_J_per_m2": 1.45, "work_to_part_before_sides_relax_J_per_m2": 3.37, "work_to_part_by_PET_MAD_J_per_m2": null, "given_back_as_sides_relax_J_per_m2": null, "contact_angle_degrees": 0, "metal_surface_energy_J_per_m2": 0.55, "ceramic_surface_energy_mean_of_both_faces_J_per_m2": 1.75, "first_layer_above_highest_ceramic_atom_angstrom": 0.76, "first_layer_to_nearest_ceramic_atom": {"Li–Sc": {"least_angstrom": 3.02, "mean_angstrom": 3.22, "film_atoms": 8, "film_atoms_near_the_least": 6, "near_means_within_angstrom": 0.35}, "Li–O": {"least_angstrom": 1.79, "mean_angstrom": 2.11, "film_atoms": 8, "film_atoms_near_the_least": 7, "near_means_within_angstrom": 0.35}, "Li–La": {"least_angstrom": 3.06, "mean_angstrom": 3.37, "film_atoms": 8, "film_atoms_near_the_least": 4, "near_means_within_angstrom": 0.35}}, "in_the_top_angstrom_of_a_cell_of_the_bare_face": "1 Sc and 2 O, for the reconstruction under the film", "area_angstrom2": 65.4, "film_principal_strains": [0.0267, -0.0665], "angle_as_laid_between_film_shortest_in_plane_bond_and_face_shortest_repeat_degrees": 14.3, "k_mesh": [5, 2, 1], "electron_barrier_with_HSE06_edges_eV": 1.45, "ceramic_HSE06_gap_on_its_mesh_eV": 5.86, "barrier_range_over_the_middle_atoms_eV": 0.35, "barrier_definition": "The bulk's HSE06 conduction edge, lined up on the electrostatic potential at the slab's middle atoms, less the slab's r²SCAN+rVV10 Fermi level. The range is the span of those atoms' line-ups. That span is between single sites of a thin, relaxed slab, and isn't the mean's error. In 173 test designs the innermost atoms alone moved the mean by at most about 0.25 eV.", "crystals": ["LaScO₃ is indexed in Pnma, with a = 5.776 Å, b = 8.071 Å, c = 5.665 Å, as DFT relaxed it. It started from the Crystallography Open Database's entry 1532823, which PET-MAD relaxed first."], "structure_relaxed_by_PET_MAD": {"cell_angstrom": [[0.0, 5.776, 0.0], [-11.329, 0.0, 0.0], [0.0, 0.0, 35.74]], "elements": ["Sc", "Sc", "O", "O", "O", "O", "La", "La", "La", "La", "O", "O", "O", "O", "O", "O", "O", "O", "Sc", "Sc", "Sc", "Sc", "O", "O", "O", "O", "La", "La", "La", "La", "O", "O", "O", "O", "O", "O", "O", "O", "Sc", "Sc", "Sc", "Sc", "O", "O", "O", "O", "La", "La", "La", "La", "O", "O", "O", "O", "O", "O", "O", "O", "Sc", "Sc", "Sc", "Sc", "O", "O", "O", "O", "La", "La", "La", "La", "O", "O", "O", "O", "O", "O", "O", "O", "Sc", "Sc", "Li", "Li", "Li", "Li", "Li", "Li", "Li", "Li", "Li", "Li", "Li", "Li", "Li", "Li", "Li", "Li", "Li", "Li", "Li", "Li", "Li", "Li", "Li", "Li", "Li", "Li", "Li", "Li", "Li", "Li", "Li", "Li"], "positions_angstrom": [[-2.924, 2.979, 5.5], [-8.589, 2.979, 5.5], [-4.271, 1.767, 5.837], [-9.936, 1.767, 5.837], [-3.883, 4.508, 5.894], [-9.547, 4.508, 5.894], [-2.969, 0.258, 7.429], [-8.633, 0.258, 7.429], [-5.485, 3.242, 7.424], [-11.15, 3.242, 7.424], [-2.118, 2.675, 7.278], [-7.783, 2.675, 7.278], [-0.705, 5.476, 7.501], [-6.37, 5.476, 7.501], [-4.006, 4.567, 9.017], [-9.67, 4.567, 9.017], [-4.473, 1.709, 8.992], [-10.138, 1.709, 8.992], [-2.798, 2.889, 9.463], [-8.462, 2.889, 9.463], [-5.719, 0.015, 9.402], [-0.055, 0.015, 9.402], [-1.674, 1.208, 9.883], [-7.339, 1.208, 9.883], [-1.174, 4.072, 9.923], [-6.839, 4.072, 9.923], [-2.785, 5.53, 11.47], [-8.449, 5.53, 11.47], [-0.055, 2.636, 11.471], [-5.719, 2.636, 11.471], [-3.376, 3.058, 11.447], [-9.04, 3.058, 11.447], [-5.114, 0.185, 11.461], [-10.779, 0.185, 11.461], [-1.158, 4.068, 13.063], [-6.822, 4.068, 13.063], [-1.675, 1.18, 13.063], [-7.339, 1.18, 13.063], [-5.665, 0.0, 13.481], [0.0, 0.0, 13.481], [-2.832, 2.888, 13.481], [-8.497, 2.888, 13.481], [-4.476, 1.664, 13.966], [-10.139, 1.662, 13.975], [-4.022, 4.551, 13.958], [-9.685, 4.552, 13.961], [-2.907, 0.24, 15.474], [-8.565, 0.233, 15.481], [-5.606, 3.123, 15.468], [-11.264, 3.128, 15.478], [-2.268, 2.683, 15.532], [-7.948, 2.679, 15.536], [-0.556, 5.584, 15.553], [-6.22, 5.583, 15.542], [-3.984, 4.626, 17.148], [-9.655, 4.628, 17.152], [-4.523, 1.714, 17.145], [-10.217, 1.734, 17.208], [-2.84, 2.891, 17.531], [-8.509, 2.891, 17.537], [-5.668, 5.78, 17.521], [-11.337, 5.779, 17.533], [-1.635, 1.23, 18.064], [-7.312, 1.219, 18.042], [-1.178, 4.114, 18.025], [-6.857, 4.126, 17.994], [-2.761, 5.49, 19.541], [-8.407, 5.476, 19.555], [-0.037, 2.655, 19.485], [-5.713, 2.649, 19.463], [-3.438, 3.139, 19.495], [-9.098, 3.135, 19.514], [-5.086, 0.19, 19.685], [-10.79, 0.14, 19.721], [-1.384, 4.167, 21.365], [-6.806, 4.094, 21.124], [-1.469, 1.35, 21.408], [-7.136, 1.295, 21.371], [-5.763, 5.666, 21.593], [-0.139, 5.675, 21.619], [-8.342, 6.717, 22.823], [-8.303, 8.602, 21.127], [-11.903, 8.521, 22.582], [-14.021, 8.532, 21.072], [-14.081, 6.964, 22.892], [-9.227, 4.056, 23.464], [-13.976, 10.144, 22.89], [-17.632, 8.597, 22.552], [-4.745, 4.25, 24.804], [-4.838, 7.083, 24.894], [-7.648, 8.137, 25.408], [-10.465, 6.823, 24.794], [-13.25, 5.769, 25.421], [-7.495, 11.024, 25.361], [-10.787, 9.689, 25.501], [-13.447, 8.611, 25.437], [-6.309, 6.372, 27.784], [-6.309, 9.26, 27.784], [-9.141, 8.538, 27.784], [-11.973, 7.816, 27.784], [-14.806, 7.094, 27.784], [-9.141, 5.65, 27.784], [-11.973, 10.704, 27.784], [-14.806, 9.982, 27.784], [-4.893, 5.289, 30.24], [-4.893, 8.177, 30.24], [-7.725, 7.455, 30.24], [-10.557, 6.733, 30.24], [-13.39, 6.011, 30.24], [-7.725, 10.343, 30.24], [-10.557, 9.621, 30.24], [-13.39, 8.899, 30.24]]}, "structure_relaxed_by_DFT": {"cell_angstrom": [[0.0, 5.776, 0.0], [-11.329, 0.0, 0.0], [0.0, 0.0, 35.74]], "elements": ["Sc", "Sc", "O", "O", "O", "O", "La", "La", "La", "La", "O", "O", "O", "O", "O", "O", "O", "O", "Sc", "Sc", "Sc", "Sc", "O", "O", "O", "O", "La", "La", "La", "La", "O", "O", "O", "O", "O", "O", "O", "O", "Sc", "Sc", "Sc", "Sc", "O", "O", "O", "O", "La", "La", "La", "La", "O", "O", "O", "O", "O", "O", "O", "O", "Sc", "Sc", "Sc", "Sc", "O", "O", "O", "O", "La", "La", "La", "La", "O", "O", "O", "O", "O", "O", "O", "O", "Sc", "Sc", "Li", "Li", "Li", "Li", "Li", "Li", "Li", "Li", "Li", "Li", "Li", "Li", "Li", "Li", "Li", "Li", "Li", "Li", "Li", "Li", "Li", "Li", "Li", "Li", "Li", "Li", "Li", "Li", "Li", "Li", "Li", "Li"], "positions_angstrom": [[-2.924, 2.979, 5.5], [-8.589, 2.979, 5.5], [-4.271, 1.767, 5.837], [-9.936, 1.767, 5.837], [-3.883, 4.508, 5.894], [-9.547, 4.508, 5.894], [-2.969, 0.258, 7.429], [-8.633, 0.258, 7.429], [-5.485, 3.242, 7.424], [-11.15, 3.242, 7.424], [-2.118, 2.675, 7.278], [-7.783, 2.675, 7.278], [-0.705, 5.476, 7.501], [-6.37, 5.476, 7.501], [-4.006, 4.567, 9.017], [-9.67, 4.567, 9.017], [-4.473, 1.709, 8.992], [-10.138, 1.709, 8.992], [-2.798, 2.889, 9.463], [-8.462, 2.889, 9.463], [-5.719, 0.015, 9.402], [-0.055, 0.015, 9.402], [-1.674, 1.208, 9.883], [-7.339, 1.208, 9.883], [-1.174, 4.072, 9.923], [-6.839, 4.072, 9.923], [-2.785, 5.53, 11.47], [-8.449, 5.53, 11.47], [-0.055, 2.636, 11.471], [-5.719, 2.636, 11.471], [-3.376, 3.058, 11.447], [-9.04, 3.058, 11.447], [-5.114, 0.185, 11.461], [-10.779, 0.185, 11.461], [-1.158, 4.068, 13.063], [-6.822, 4.068, 13.063], [-1.675, 1.18, 13.063], [-7.339, 1.18, 13.063], [-5.665, 0.0, 13.481], [0.0, 0.0, 13.481], [-2.832, 2.888, 13.481], [-8.497, 2.888, 13.481], [-4.498, 1.701, 13.922], [-10.165, 1.702, 13.924], [-3.997, 4.587, 13.91], [-9.662, 4.587, 13.914], [-2.894, 0.254, 15.489], [-8.554, 0.247, 15.499], [-5.611, 3.141, 15.493], [-11.267, 3.144, 15.496], [-2.27, 2.708, 15.505], [-7.95, 2.702, 15.505], [-0.55, 5.604, 15.531], [-6.214, 5.606, 15.52], [-3.982, 4.622, 17.095], [-9.652, 4.623, 17.113], [-4.515, 1.711, 17.126], [-10.196, 1.718, 17.154], [-2.834, 2.896, 17.523], [-8.503, 2.887, 17.526], [-5.659, 5.774, 17.529], [-11.327, 5.782, 17.54], [-1.661, 1.196, 18.003], [-7.336, 1.173, 17.984], [-1.151, 4.083, 17.971], [-6.816, 4.072, 17.926], [-2.761, 5.509, 19.563], [-8.42, 5.48, 19.574], [-0.035, 2.667, 19.524], [-5.708, 2.64, 19.491], [-3.445, 3.148, 19.459], [-9.108, 3.123, 19.468], [-5.097, 0.159, 19.652], [-10.801, 0.13, 19.684], [-1.388, 4.177, 21.306], [-6.847, 4.09, 21.074], [-1.471, 1.359, 21.33], [-7.152, 1.277, 21.287], [-5.78, 5.65, 21.596], [-0.139, 5.686, 21.624], [-8.357, 6.686, 22.772], [-8.335, 8.58, 21.084], [-11.909, 8.548, 22.584], [-14.024, 8.554, 21.039], [-14.088, 6.973, 22.826], [-9.218, 3.99, 23.34], [-13.972, 10.157, 22.854], [-17.678, 8.594, 22.537], [-4.767, 4.18, 24.768], [-4.835, 7.014, 24.767], [-7.634, 8.033, 25.367], [-10.46, 6.793, 24.8], [-13.247, 5.778, 25.358], [-7.493, 10.909, 25.296], [-10.789, 9.686, 25.415], [-13.458, 8.626, 25.388], [-6.3, 6.396, 27.717], [-6.3, 9.284, 27.717], [-9.133, 8.562, 27.717], [-11.965, 7.84, 27.717], [-14.797, 7.118, 27.717], [-9.133, 5.674, 27.717], [-11.965, 10.728, 27.717], [-14.797, 10.006, 27.717], [-4.884, 5.313, 30.174], [-4.884, 8.201, 30.174], [-7.717, 7.479, 30.174], [-10.549, 6.757, 30.174], [-13.381, 6.035, 30.174], [-7.717, 10.367, 30.174], [-10.549, 9.645, 30.174], [-13.381, 8.923, 30.174]]}, "work_of_adhesion_is_capped": "The calculated work to part is larger than the metal's own work of cohesion, so the work of adhesion is the latter. The work to part is the interface's, and a margin of under about 0.1 J/m² doesn't settle which would break first.", "notes_on_the_results": {"warnings": ["The first layer's atoms have moved sideways against one another by 1.4 Å in rms, so that layer has turned or rearranged under the rest of the film, and the results are for that structure.", "The first layer has been pulled out of shape. For 2 of its 8 Li, the nearest atom of the film's other layers is 4.38 to 4.39 Å away, against 3.04 Å as it was laid. Parting the film just behind that layer wasn't calculated.", "The film lies on a reconstruction that, when bare, is 0.75 J/m² above the other. The work to part assumes that the face has time to rebuild as it's bared, and would be 2.20 J/m² if it hadn't. A film that is laid cold may stay on the lower reconstruction, where it takes 1.11 J/m² to part.", "The face's reconstructions come from short searches, so the film or the bare face may prefer yet another.", "In every placing that PET-MAD tried, some atom left its layer, so this interface is not abrupt."], "why_null": "work_to_part_by_PET_MAD_J_per_m2 and given_back_as_sides_relax_J_per_m2 weren't calculated for the slabs that give the work to part."}, "run_times": ["search of a film's placings with PET-MAD (112 atoms): 217 s on 16 vCPUs (AMD EPYC).", "r²SCAN+rVV10 relaxation of a slab, 6 runs (32 to 112 atoms): 25 to 766 s each on 16 vCPUs (AMD EPYC, Intel Xeon).", "r²SCAN+rVV10 single point of a bare slab, 2 runs (80 atoms): 58 to 128 s each on 16 vCPUs (Intel Xeon).", "r²SCAN+rVV10 single point of a bare film in the DFT code, 2 runs (32 atoms): 13 to 16 s each on 16 vCPUs (Intel Xeon).", "r²SCAN+rVV10 single point of a joined cell, 2 runs (112 atoms): 80 to 99 s each on 16 vCPUs (Intel Xeon).", "r²SCAN+rVV10 single point of a crystal (20 atoms): 7 s on 16 vCPUs (AMD EPYC).", "HSE06 single point of a crystal (20 atoms): 34 s on 16 vCPUs (Intel Xeon).", "search of a film's placings with PET-MAD (112 atoms): 179 s on 16 vCPUs (AMD EPYC).", "r²SCAN+rVV10 relaxation of a joined cell (112 atoms): 303 s on 16 vCPUs (AMD EPYC).", "r²SCAN+rVV10 relaxation of a bare slab, 2 runs (80 atoms): 54 to 903 s each on 16 vCPUs (AMD EPYC, Intel Xeon).", "r²SCAN+rVV10 relaxation of a bare film in the DFT code, 2 runs (32 atoms): 29 to 273 s each on 16 vCPUs (AMD EPYC, Intel Xeon)."]}